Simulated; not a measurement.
{"formula": "EuPtSb", "space_group": "Pnma", "property": "altermagnetism and spin splitting", "method": {"name": "r²SCAN", "program": "dft", "known_error": "Its classing of a given order agreed with a second analysis for all 137 antiferromagnets in our tests, so it is as sure as the calculated order and structure."}, "notes": ["The values leave out spin–orbit coupling.", "The remaining notes are on the crystal's structure and ground state.", "r²SCAN puts Eu's filled 4f levels too high, which narrows the gap of a compound of divalent Eu or closes it, and its volume can be 5% too small. It also binds trivalent Eu too weakly, by about 0.6 eV for each Eu atom beyond its usual error, in our test against measurement.", "r²SCAN can choose the wrong magnetic order in a metal."], "caution": "Some of these results are doubtful; see the notes after them.", "values": {"is_altermagnet": false, "largest_spin_moment_within_a_sphere_μB": 6.75, "best_other_order_less_best_altermagnet_meV_per_magnetic_atom": -3.7}, "structure": {"cell": {"a": 7.583, "b": 4.659, "c": 7.94}, "sites": [["Eu", "4c", 0.0089, 0.25, 0.1977], ["Pt", "4c", 0.3041, 0.25, 0.9156], ["Sb", "4c", 0.1861, 0.25, 0.5907]], "relaxed_in": "r²SCAN", "starting_structure": "a calculated one from the Materials Project"}, "ground_state": {"method": "r²SCAN", "program": "dft", "energy_above_hull_meV_per_atom": 0, "magnetic_order": "antiferromagnetic"}, "notes_on_the_results": {"notes": ["In the calculated order, spins are opposed in half of the Eu–Eu pairs at 3.88 Å and in none at 3.91 Å. The real crystal's pattern can be another.", "It isn't an altermagnet, since a translation takes one spin's atoms to the other's, which makes the two spins' bands the same at every k-point. Of the orders that were searched, the best altermagnet lies within 4 meV per Eu of it, which is too close to rank. That compares the best order of each sort on the structure and k-points of the search's rougher runs, and so leaves out what each gains by relaxing.", "The remaining notes are on the crystal's structure and ground state.", "Only estimates put some other structures of this formula higher, so one may still be lower. They rest on stored DFT results in the DFT code's r²SCAN.", "Spin–orbit coupling takes the ground state's density of states at the Fermi level from 0.76 to 1.12 per eV per atom. So large a change may come from a sharp peak, and is then unreliable."]}}